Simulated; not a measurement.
{"formula": "C7H6BNO2", "space_group": "P2_1/c", "property": "effective masses", "method": {"name": "r²SCAN+rVV10 without spin–orbit coupling or phonons, as the bare bands' conductivity masses, averaged over each edge's carriers at 300 K", "program": "The DFT code and BoltzTraP2 26.3.1", "known_error": "We have no test on crystals of molecules or on bands as narrow as its electrons', whose masses depend strongly on the functional, and whose real carriers often hop as small polarons."}, "notes": ["A carrier's mass is the harmonic mean over directions.", "The distance to the next band is the least at one k-point, among the states within 0.1 eV of the edge.", "A density-of-states mass gives the effective density of states at 300 K, and can lie under the conductivity mass where a band isn't parabolic.", "Values are capped at 50 mₑ. A heavier mass is only rough, and the interpolation's noise can make it far too light.", "Coordinates of k are in the reciprocal axes of the conventional cell.", "The remaining notes are on the crystal's structure and ground state.", "In a crystal of molecules, the gap in r²SCAN+rVV10 was typically 35 to 45% narrower than by G₀W₀ in our tests."], "structure": {"cell": {"a": 3.654, "b": 15.732, "c": 11.299, "beta": 91.46}, "sites": [["C", "4e", -0.0095, 0.2275, 0.1871], ["C", "4e", 0.0353, 0.5966, 0.8416], ["C", "4e", 0.1117, 0.1299, 0.7635], ["C", "4e", 0.1187, 0.2186, 0.7762], ["C", "4e", 0.1572, 0.7392, 0.9171], ["C", "4e", 0.171, 0.6508, 0.9308], ["C", "4e", 0.3202, 0.6152, 0.0367], ["H", "4e", 0.0062, 0.1592, 0.1981], ["H", "4e", 0.0508, 0.5286, 0.8555], ["H", "4e", 0.2329, 0.2456, 0.8573], ["H", "4e", 0.2615, 0.719, 0.4863], ["H", "4e", 0.4003, 0.5308, 0.2672], ["H", "4e", 0.4088, 0.0705, 0.037], ["B", "4e", 0.2724, 0.0722, 0.8657], ["O", "4e", 0.2964, 0.1066, 0.9753], ["O", "4e", 0.3915, 0.5096, 0.3484], ["N", "4e", 0.4387, 0.5856, 0.1233]], "relaxed_in": "r²SCAN+rVV10", "starting_structure": "a measured one from the Crystallography Open Database"}, "values": {"electron_mass_mₑ": 4.6, "electron_masses_by_direction_mₑ": {"at 9° from a": 2.5, "at 9° from the normal to the ab plane": 6.7, "along b": 8.9}, "electron_density_of_states_mass_mₑ": 3.8, "effective_density_of_conduction_states_at_300_K_per_cm3": 1.9e+20, "conduction_bottom_at": "zone-boundary point k = (0.5, 0, 0)", "distance_to_the_next_conduction_band_eV": 0.0, "hole_mass_mₑ": 2.5, "hole_masses_by_direction_mₑ": {"along a": 0.85, "along c": 35, "along b": "over 50"}, "hole_density_of_states_mass_mₑ": 6.1, "effective_density_of_valence_states_at_300_K_per_cm3": 3.8e+20, "valence_top_at": "Γ", "distance_to_the_next_valence_band_eV": 0.0}, "ground_state": {"method": "r²SCAN+rVV10", "program": "dft", "energy_above_hull_meV_per_atom": 244, "magnetic_order": "none"}, "notes_on_the_results": {"notes": ["Holes, whose edge lies at Γ: 0.85 mₑ along a, 35.2 along c and 110 along b, with a harmonic mean of 2.47. Their density-of-states mass, with all bands and valleys, is 6.08 mₑ. At the edge's own wavevector, the next band lies 0.02 eV lower. Among the states within 0.1 eV of the edge, that vertical distance falls to zero.", "The remaining notes are on the crystal's structure and ground state.", "Its volume ends 8% smaller than in the measured structure from which it began. The calculation leaves out thermal and zero-point expansion."]}, "run_times": {"this_property": ["r²SCAN+rVV10 single point with band energies, 5 runs (68 atoms, 16 k-points): from 12 s (bands at 33 k-points) to 2.1 min (bands at 320 k-points) on 16 vCPUs, summing to 4.6 min.", "BoltzTraP2, band interpolation and Boltzmann transport (68 atoms, 8 bands, 398 irreducible k-points): 3 s on 4 vCPUs (AMD EPYC).", "Together these used 74 vCPU-minutes."]}}